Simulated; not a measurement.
{"formula": "MnSe2", "space_group": "Pa-3", "property": "relaxed structure and ground state", "method": {"name": "PBEsol", "program": "VASP 6.6.1", "in_general": "The crystal is relaxed with density functional theory in VASP, a plane-wave PAW code, using PBEsol, a GGA functional, with spin. DFT starts from a learned potential's guess (PET-MAD or PET-OMat) where that lies near the starting structure, and from the starting structure too where the guess goes far. A few collinear magnetic orders are tried wherever a moment survives, and the relaxation keeps the starting symmetry unless such an order lowers it. All this is at 0 K, for perfectly ordered crystals, without zero-point energy, spin–orbit coupling, a Hubbard U or long-range dispersion forces. VASP gives the energies, forces and stresses, and our own optimiser moves the atoms and the cell, with the stress corrected for the finite cutoff.", "caveats": ["The ground state's runs didn't search the filling of the open d or f shell, so a state of lower energy, perhaps with a gap, may have been missed."]}, "structure": {"cell": {"a": 5.832}, "sites": [["Mn", "4a", 0, 0, 0], ["Se", "8c", 0.3711, 0.3711, 0.3711]], "relaxed_in": "PBEsol", "starting_structure": "a measured one from the Crystallography Open Database", "before_relaxation": {"space_group": "Pa-3", "cell": {"a": 6.417}, "sites": [["Mn", "4a", 0, 0, 0], ["Se", "8c", 0.393, 0.393, 0.393]]}}, "values": {"volume_Å3_per_atom": 16.53, "density_g_per_cm3": 7.13, "formation_energy_eV_per_atom": -0.342, "band_gap_eV": 0.0, "magnetic_order": "antiferromagnetic", "net_spin_moment_μB_per_formula_unit": 0.0, "largest_atomic_spin_moment_μB": 1.68}, "measured": ["Measured at an unlisted temperature: a = 6.417 Å (Elliott, Journal of the American Chemical Society, 1937; COD 1010097). Cells that old were often given in kX units, and so may be 0.2% too short. The relaxed volume is 24.9% smaller. In the measured cell, the relaxed fractional coordinates put every atom within 0.25 Å of its measured place."], "notes_on_the_results": {"notes": ["Relaxed MnSe₂: space group Pa-3, 12 atoms in the primitive cell, 16.53 Å³ per atom, 7.13 g/cm³", "Neighbours: Mn has 6 Se at 2.41 Å [MnSe₆ octahedron, angles 84 to 96°]. Se has 3 Mn at 2.41 Å and 1 Se at 2.60 Å.", "DFT ends in this structure both from the starting structure and from a learned potential's guess.", "Formation energy: −0.342 eV per atom, from α-Mn (space group I-43m, taken as ferrimagnetic, unlike the real metal) and trigonal Se (space group P3_121).", "Magnetism: antiferromagnetic, with no net moment. Spins are opposed in 2/3 of the Mn–Mn pairs at 4.12 Å and in 1/3 at 5.83 Å. The moments within atomic spheres, whose radii are about 0.4 of each atom's shortest bond and so grow with it, are Mn ±1.68 μB.", "This is the lowest state found from 19 collinear starts. On the structure relaxed from parallel spins, rougher runs with fewer k-points give the states these energies in meV per Mn, by the share of Mn–Mn pairs that are opposed: this order (2/3 at 4.10 Å and 1/3 at 5.80 Å), −27; 2/3 at 4.10 Å and none at 5.80 Å, −26; half at 4.10 Å and none at 5.80 Å, −16.4; half at 4.10 Å and 2/3 at 5.80 Å, −7.0; parallel (1.1 μB on Mn), 0. With each relaxed and with the full k-points, this state lies 33 meV per Mn below parallel spins. The list leaves out further states, from −6.0 up.", "Band gap (PBEsol): none, so it is a metal. The density of states at the Fermi level, averaged over about 0.1 eV, is 0.52 per eV per atom."]}, "run_times": {"this_calculation": ["VASP, PBEsol single point, 16 runs (12 atoms): from 29 s (32 k-points, spin-polarised, light settings) to 4.0 min (256 k-points, spin-polarised) on 16 vCPUs, summing to 21 min.", "VASP, PBEsol single point, 13 runs (24 atoms, spin-polarised): from 2.4 min (4×4×4 k-mesh, light settings) to 5.3 min (64 k-points, light settings) on 32 vCPUs, summing to 47 min.", "The learned potential PET-OMat, finite-difference Hessian to precondition DFT's relaxation, 9 runs: from 8 s (12 atoms) to 14 s (24 atoms) on 4 vCPUs (AMD EPYC), summing to 89 s.", "VASP, PBEsol relaxation, 5 runs (12 atoms, spin-polarised): from 82 s (54 k-points, 3 steps) to 5.1 min (32 k-points, 8 steps) on 16 vCPUs, summing to 16 min.", "VASP, PBEsol relaxation, 4 runs (24 atoms, spin-polarised): from 8.8 min (48 k-points, 4 steps) to 41 min (18 k-points, 17 steps) on 32 vCPUs, summing to 73 min.", "VASP, PBEsol single point with band energies (24 atoms, 144 k-points, bands at 94 k-points, spin-polarised): 14 min on 32 vCPUs (Intel Xeon).", "Together these used 81 vCPU-hours."]}}